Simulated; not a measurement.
{"formula": "C24H32N6O2S4", "space_group": "P-1", "property": "orbital make-up of the electronic states", "method": {"name": "r²SCAN+rVV10, with Löwdin's projections of the states", "program": "our DFT code", "known_error": "In our tests on 61 crystals, our DFT code and VASP agreed within 0.05 eV on a centre and 1 point on a share nine times in ten, but another choice of orbitals often changes a share by 10 to 60% of itself, and typically moves a centre by 0.1 eV, or by 0.3 for an early metal's d and 0.7 for a metal's p."}, "notes": ["Our DFT code projects the states on free atoms' orbitals, made orthogonal by Löwdin's method, and our own script averages over energy, so counts and shares are approximate.", "A shell's centre is the mean energy of the middle 80% of its filled states, over all its element's atoms, and its marks are the means around their 10% and 90% points. Its count includes its share of the bonds, so a formally empty shell has one too.", "What a shell has below the lowest energy that is counted, as in the 2s bands of N, O and F, is left out, so its count can be short.", "Energies are from the valence-band top, and states are counted down to −12 eV. A shell may have gaps between its marks, so its centre is a mean and needn't be a level. Weight in a distant band can pull a mark far out, and the centre too.", "The shares of the highest filled and the lowest empty state are means over any states that are degenerate with them. Those within 0.3 eV can differ, since a flatter band nearby can outweigh that state.", "The rest of the states lies in shells that aren't named, such as most elements' outer s, or in no orbital, as between the atoms.", "The remaining notes are on the crystal's structure and ground state.", "In a crystal of molecules, the gap in r²SCAN+rVV10 was typically 35 to 45% narrower than by G₀W₀ in our tests."], "caution": "The crystal's structure or ground state is in some doubt; see the notes after the results.", "values": {"filled_shells": {"C 2p": {"electrons_per_atom": 2.8, "centre_eV": -5.24, "lower_mark_eV": -9.0, "upper_mark_eV": -1.8}, "H 1s": {"electrons_per_atom": 0.7, "centre_eV": -5.89, "lower_mark_eV": -9.6, "upper_mark_eV": -2.7}, "O 2p": {"electrons_per_atom": 4.7, "centre_eV": -3.53, "lower_mark_eV": -7.3, "upper_mark_eV": -1.1}, "N 2p": {"electrons_per_atom": 3.1, "centre_eV": -5.16, "lower_mark_eV": -9.9, "upper_mark_eV": -0.8}, "S 3p": {"electrons_per_atom": 4.1, "centre_eV": -2.18, "lower_mark_eV": -6.1, "upper_mark_eV": -0.3}}, "shares_within_0.3_eV_of_the_valence_band_top_percent": {"S 3p": 61, "N 2p": 25, "C 2p": 10, "O 2p": 1, "the rest": 2}, "shares_within_0.3_eV_of_the_conduction_band_bottom_percent": {"C 2p": 42, "N 2p": 30, "S 3p": 23, "H 1s": 1, "the rest": 4}, "shares_of_the_highest_filled_state_percent": {"N 2p": 43, "S 3p": 43, "C 2p": 11, "O 2p": 1, "the rest": 1}, "shares_of_the_lowest_empty_state_percent": {"C 2p": 46, "N 2p": 33, "S 3p": 17, "H 1s": 1, "the rest": 3}}, "structure": {"cell": {"a": 6.011, "b": 9.668, "c": 11.893, "alpha": 97.26, "beta": 93.49, "gamma": 98.08}, "sites": [["C", "2i", 0.0967, 0.2399, 0.1449], ["C", "2i", 0.119, 0.3622, 0.0937], ["C", "2i", 0.0926, 0.0553, 0.5145], ["C", "2i", 0.1762, 0.9941, 0.1585], ["C", "2i", 0.188, 0.1225, 0.0989], ["C", "2i", 0.2332, 0.3685, -0.0041], ["C", "2i", 0.2293, 0.6576, 0.592], ["C", "2i", 0.2974, 0.1288, -0.001], ["C", "2i", 0.3205, 0.251, 0.9477], ["C", "2i", 0.3589, 0.5413, 0.7524], ["C", "2i", 0.3902, 0.3984, 0.3904], ["C", "2i", 0.4005, 0.8631, 0.3162], ["H", "2i", -0.0524, 0.5458, 0.8687], ["H", "2i", -0.0096, 0.765, 0.778], ["H", "2i", 0.0263, 0.9789, 0.2054], ["H", "2i", 0.0934, 0.1529, 0.4776], ["H", "2i", 0.0731, 0.5848, 0.5914], ["H", "2i", 0.2084, 0.7624, 0.6327], ["H", "2i", 0.1814, 0.898, 0.1003], ["H", "2i", 0.2544, 0.4652, 0.9581], ["H", "2i", 0.21, 0.4604, 0.7337], ["H", "2i", 0.3274, 0.6218, 0.8206], ["H", "2i", 0.2664, 0.6654, 0.5044], ["H", "2i", 0.2772, 0.4515, 0.3402], ["H", "2i", 0.4241, 0.2327, 0.5672], ["H", "2i", 0.3612, 0.0365, -0.0404], ["H", "2i", 0.4063, 0.2541, 0.8703], ["H", "2i", 0.5009, 0.4923, 0.7808], ["O", "2i", 0.3307, 0.3496, 0.477], ["N", "2i", 0.2552, 0.0359, 0.5847], ["N", "2i", 0.4095, 0.604, 0.6511], ["N", "2i", 0.4256, 0.1446, 0.6087], ["S", "2i", 0.1898, 0.7302, 0.2829], ["S", "2i", 0.4245, 0.0233, 0.2598]], "relaxed_in": "r²SCAN+rVV10", "starting_structure": "a measured one from the Crystallography Open Database"}, "ground_state": {"method": "r²SCAN+rVV10", "program": "our DFT code", "energy_above_hull_meV_per_atom": 210, "magnetic_order": "none"}, "notes_on_the_results": {"notes": ["The remaining notes are on the crystal's structure and ground state.", "The crystal's relaxation moved far from the starting structure.", "Its volume ends 8% smaller and its cell's b ends 6% shorter than in the measured structure from which it began. The calculation leaves out thermal and zero-point expansion."]}, "run_times": {"this_property": ["Our DFT code, r²SCAN+rVV10 single point with density of states (68 atoms, 45 k-points, 300-point k-mesh for the density of states): 2.2 min on 16 vCPUs (AMD EPYC)."]}}